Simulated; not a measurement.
{"material": "amorphous Si₆₂B₂₁Zr₁₇ oxide", "nominal_atomic_percent": {"B": 7.25, "O": 65.46, "Si": 21.42, "Zr": 5.87}, "how_its_cells_were_made": "The learned potential PET-MAD-S 1.6 cooled 6 melts of about 100 atoms (starting temperature 4200 to 4500 K) at 120 K/ps, with its pressure corrected to DFT's, to 45% of their starting temperature, and then to 300 K in a few ps. VASP, in r²SCAN+rVV10 without spin, then relaxed each glass's atoms and volume at 0 K. Springs kept the hot anions from pairing. So fast a quench leaves more disorder than a real glass has, and the composition may really crystallise or unmix.", "cells": 6, "density": {"method": "The volume that VASP's r²SCAN+rVV10 gave after the learned potential's quench.", "known_error": "It was 4% from the measured density (root mean square) in 45 oxide glasses and dense films.", "g_per_cm3": 2.64}, "thermal_conductivity": {"method": "Calculated by the harmonic theory of Allen and Feldman, in r²SCAN+rVV10 without spin, by our plane-wave PAW DFT code. That relaxed each cell's atoms again at its volume, to 0.003 eV/Å, and found its force constants by perturbation theory, at 500 eV and Γ. They were interpolated to 4×4×4 wavevectors, with the long-ranged forces of the Born charges. A mode's diffusivity sums its couplings to the others by the heat flux, and we gave that sum's delta function a Gaussian's standard deviation of 1.5 to 1.6 meV, which is four spacings of the lower half of the modes. The modes have Bose–Einstein statistics, and the structure is frozen at every temperature. Anharmonicity, the long free paths of sound waves, any electrons' heat and a film's interfaces are left out.", "known_error": "It usually reads low, and it failed its check on films. For about 55 bulk oxide glasses at room temperature, it gave a median 0.8 of the measured value, and 0.65 to 1.1 for eight in ten. About a quarter of those were measured as diffusivities, which we multiplied by our own heat capacities. For 19 oxide and nitride films the median was 0.8 too, but that range was 0.5 to 1.6, and it predicted the changes between one laboratory's films no better than assuming none. In–Zn and In–Ga–Zn oxides read 0.45 to 0.75, and no oxide of Hf or Zr could be checked. Other temperatures are nearly unchecked, and the cold values can be much lower still, as Si₃N₄'s was at 100 K.", "numerical_tests": "In tests on three to fourteen oxide cells each, other k-points, a higher cutoff or HSE06 moved the value at 300 K by under 2%. Twice the atoms moved Al₂O₃'s by 2%, and SiO₂'s by −1 ± 8%. VASP's force constants, with our own sum, agreed within 3% in two cells.", "cautions": ["Some of these results are doubtful; see the notes after them."], "at_300_k_w_per_m_k": 0.723, "its_standard_error_over_the_cells": 0.02, "by_cell_at_300_k_w_per_m_k": {"1": 0.784, "2": 0.725, "3": 0.714, "4": 0.768, "5": 0.732, "6": 0.616}, "thermal_diffusivity_at_300_k_mm2_per_s": 0.413, "by_temperature_w_per_m_k": {"100 K": 0.383, "150 K": 0.515, "200 K": 0.607, "250 K": 0.673, "300 K": 0.723, "400 K": 0.793, "500 K": 0.838, "600 K": 0.869}, "notes_on_the_results": {"cautions": ["In cell 2, some interpolated modes away from Γ are imaginary, and are left out."]}}, "minimum_thermal_conductivity": {"method": "Cahill and Pohl's formula, for comparison, with the speeds of sound from Voigt's averages of VASP's r²SCAN+rVV10 elastic constants. For those a learned potential proposed how the ions follow a strain.", "known_error": "For about 75 oxides and nitrides, the value at 300 K was a median 1.0 times the measured one, and 0.7 to 1.6 for eight in ten. Such cells' Young's moduli average about a fifth under the measured ones, so the speeds are probably a tenth low.", "longitudinal_and_transverse_speeds_km_per_s": [5.23, 3.02], "at_300_k_w_per_m_k": 0.95, "at_high_temperature_w_per_m_k": 1.1}, "thermodynamics": {"method": "Our harmonic sums over the same r²SCAN+rVV10 modes of our DFT code, at constant volume.", "known_error": "They weren't checked against measurements. They leave out anharmonicity, expansion, the glass transition and the configurational entropy.", "heat_capacity_j_per_g_k": {"100 K": 0.249, "150 K": 0.382, "200 K": 0.493, "250 K": 0.586, "300 K": 0.664, "400 K": 0.783, "500 K": 0.865, "600 K": 0.921}, "vibrational_entropy_at_300_k_j_per_k_and_mole_of_atoms": 14.9, "zero_point_energy_mev_per_atom": 103.0}, "vibrations": {"method": "Our sums over the same harmonic r²SCAN+rVV10 modes and Allen–Feldman diffusivities of our DFT code, with the cells pooled. A participation ratio is 1 where all atoms share a mode's energy equally.", "known_error": "They weren't checked against measurements. In four cells of various glasses, VASP's wavenumbers agreed within about 5 cm⁻¹ (root mean square). So small a cell describes the lowest band poorly, and overstates a localised mode's participation ratio.", "columns": ["per cent of the modes", "their mean diffusivity in mm²/s", "per cent of the conductivity at 300 K", "their mean participation ratio at Γ", "per cent of the infrared intensity at Γ, by the Born charges of every cell"], "by_wavenumber_per_cm": {"0 to 100": [6.9, 0.785, 21.6, 0.41, 0.1], "100 to 200": [12.5, 0.598, 28.7, 0.43, 0.7], "200 to 300": [12.1, 0.434, 18.9, 0.42, 2.0], "300 to 400": [12.1, 0.329, 12.7, 0.42, 4.7], "400 to 500": [10.6, 0.276, 8.2, 0.4, 8.4], "500 to 600": [6.7, 0.195, 3.1, 0.3, 5.0], "600 to 700": [6.5, 0.177, 2.2, 0.22, 4.0], "700 to 800": [5.6, 0.226, 1.9, 0.25, 4.1], "800 to 900": [5.0, 0.102, 0.6, 0.16, 6.7], "900 to 1000": [4.9, 0.118, 0.5, 0.13, 13.5], "1000 to 1100": [6.2, 0.191, 0.8, 0.15, 20.7], "1100 to 1200": [5.6, 0.223, 0.6, 0.15, 12.3], "1200 to 1300": [2.0, 0.139, 0.1, 0.07, 4.3], "1300 to 1400": [1.9, 0.138, 0.1, 0.05, 7.5], "1400 to 1500": [1.4, 0.161, 0.0, 0.04, 5.4], "1500 to 1600": [0.1, 0.137, 0.0, 0.02, 0.7]}}, "dielectric_response": {"method": "Perturbation theory in r²SCAN+rVV10 by our DFT code, on a shifted 2×2×2 mesh, with the ions' part from the harmonic modes at Γ. One soft mode can dominate that part in a cell, so these are medians over every cell.", "known_error": "These weren't themselves checked against measurements. In 356 oxide cells both constants were a median 2% above those of a method in VASP, whose static constant erred by about 25% against measured oxides. That one was 1.6 to 1.8 times too high for five of nine films with much La or Zr, and only 0.4 to 0.6 of the four highest measured constants, those of Nb₂O₅, SrTa₂O₆, LaLuO₃ and a bismuth borate.", "electronic_dielectric_constant": 2.44, "static_dielectric_constant": 5.26, "mean_born_charges_e": {"B": 2.29, "O": -1.74, "Si": 3.36, "Zr": 4.31}}, "run_times": ["r²SCAN+rVV10 relaxation, perturbation theory with a field and Allen–Feldman sums in our DFT code, 6 runs (96 to 104 atoms): 395 to 535 s each on 16 vCPUs (AMD EPYC)."]}